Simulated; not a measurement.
{"formula": "Cs2KRhF6", "space_group": "Fm-3m", "property": "large polarons", "method": {"name": "r²SCAN, by Fröhlich's model and Feynman's solution of it, from the band masses, the Born charges and the vibrations at Γ", "program": "dft", "known_error": "In our tests on six simple semiconductors and halides, the electrons' coupling lay within 20% of the value that follows from measurements in five (listed by Devreese, arXiv:cond-mat/0004497) and was half of it in CuCl (whose measured phonon we took from memory), and holes, edges of d or f bands and compounds of Pb, Bi or Po weren't tested."}, "notes": ["Masses are in electron masses, at the polar phonons' energy from each band edge, and α is the Fröhlich coupling. The model leaves out short-range forces, which can trap a carrier whatever its α.", "The remaining notes are on the crystal's structure and ground state.", "In our tests on compounds of Rh, Ir, Pd, Pt or Au with oxygen or a halogen, the gap in r²SCAN was typically 30 to 50% narrower than HSE06's, which may itself be too wide."], "values": {"electron_frohlich_coupling": 10.0, "electron_polaron_binding_meV": null, "electron_polaron_mass_m_e": null, "hole_frohlich_coupling": null, "hole_polaron_binding_meV": null, "hole_polaron_mass_m_e": null, "mean_longitudinal_polar_phonon_meV": 26}, "structure": {"cell": {"a": 9.062}, "sites": [["Cs", "8c", 0.25, 0.25, 0.25], ["K", "4a", 0, 0, 0], ["Rh", "4b", 0.5, 0.5, 0.5], ["F", "24e", 0.2804, 0, 0]], "relaxed_in": "r²SCAN", "starting_structure": "a calculated one from the Materials Project"}, "ground_state": {"method": "r²SCAN", "program": "dft", "energy_above_hull_meV_per_atom": 0, "magnetic_order": "none"}, "notes_on_the_results": {"notes": ["ε∞ is 2.42 and ε₀ is 6.22, and 1/ε∞ − 1/ε₀, as a mean over directions, is 0.253. The longitudinal polar modes that screen most lie between 12 and 68 meV. One mean stands for them only roughly.", "Electrons, at X: the conductivity mass is 2.4, and α uses ⟨√m⟩² = 2.7. Summed over the polar modes, α is 10.02, and with a mean phonon of 26 meV the length √(ħ/2mω) is 7.4 Å. The polaron is bound by 350 meV, and its mass is 430. By direction and band, the masses run from about 1.5 to 4.7 or more, so one mass stands for them only roughly. The polaron's binding and mass count as no value, since so strongly coupled a carrier may well trap itself and hop, which a large polaron's model doesn't describe. Another valley at Γ, 0.13 eV further from the gap, is left out.", "Holes, at X: their bands are flat in some direction, so they have no mass, and the model doesn't apply."]}, "run_times": {"this_property": ["r²SCAN DFPT Γ-point phonons, permittivity and Born charges with their ground state (10 atoms, 5×5×5 k-mesh, further k-points of its own for the field's response): 34 s on 16 vCPUs (Intel Xeon).", "r²SCAN single point with band energies, 4 runs (10 atoms, 4×4×4 k-mesh): from 6 s (bands at 2 k-points) to 17 s (bands at 56 k-points) on 4 vCPUs (Intel Xeon), summing to 37 s.", "Together these used 12 vCPU-minutes."]}}